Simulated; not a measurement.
{"formula": "Rb3IrO2", "space_group": "Pnnm", "property": "magnetic ground state among collinear orders", "method": {"name": "r²SCAN+rVV10", "program": "dft", "known_error": "On insulators without a U in our tests, it told rightly whether a magnet has a net moment or is an antiferromagnet in 124 of 135, missed measured ordered moments by 0.4 μB on average, and gave an order to 9 of 22 that really have none. Its competing phases and elements may have used any of our builds. Put on one zero, their energies agreed within 0.13 meV per atom in nine of ten, but about one magnetic run in fifty ended in another state."}, "notes": ["The moments are spins alone, and a site's is that within a sphere whose radius is about 0.4 of its atom's shortest bond. That holds only a third to three quarters of a 4d or 5d ion's spin.", "The values with spin–orbit coupling rest on a further run, with no atom moved and the spins started along c. All the others leave it out.", "Without a U, the gap in r²SCAN+rVV10 of a compound with moments on an open d shell can be several times too narrow.", "With spin–orbit coupling a gap in r²SCAN+rVV10 is usually too narrow, so it needn't be nearer the real one than the gap without.", "The magnetic orders were compared without spin–orbit coupling, which is strong on Ir, and can change which is lowest."], "caution": "Some of these results are doubtful; see the notes after them.", "values": {"magnetic_order": "antiferromagnetic", "kind_of_order_is_decided_in_this_method": true, "net_moment_μB_per_formula_unit": 0.0, "site_moments_μB": {"Ir": [0.86, -0.86], "O": [0.28, -0.28]}, "with_spin_orbit": {"sizes_of_spin_moments_μB": {"Ir": 0.82, "O": 0.27}}, "without_it_on_the_same_k_points": {"sizes_of_spin_moments_μB": {"Ir": 0.86, "O": 0.28}}, "list_of_orders": [{"order": "the ground state's order (spins opposed in all of the Ir–Ir pairs at 4.59 Å, none at 5.94 Å and half at 6.61 Å)", "energy_meV_per_magnetic_atom": -1.8}, {"order": "spins opposed in none of the Ir–Ir pairs at 4.59 Å, all at 5.94 Å and half at 6.61 Å", "energy_meV_per_magnetic_atom": -1.0}, {"order": "spins opposed in none of the Ir–Ir pairs at 4.59 Å, none at 5.94 Å and all at 6.61 Å", "energy_meV_per_magnetic_atom": -0.5}, {"order": "spins opposed in all of the Ir–Ir pairs at 4.59 Å, all at 5.94 Å and half at 6.61 Å", "energy_meV_per_magnetic_atom": -0.5}, {"order": "parallel spins", "energy_meV_per_magnetic_atom": 0}]}, "structure": {"cell": {"a": 5.937, "b": 10.889, "c": 4.587}, "sites": [["Rb", "2a", 0, 0, 0], ["Rb", "4g", 0.3987, 0.2353, 0], ["Ir", "2c", 0, 0.5, 0], ["O", "4g", 0.2428, 0.6117, 0]], "relaxed_in": "r²SCAN+rVV10", "starting_structure": "a calculated one from the Alexandria database"}, "ground_state": {"method": "r²SCAN+rVV10", "program": "dft", "energy_above_hull_meV_per_atom": 75}, "notes_on_the_results": {"notes": ["By their coarse meshes of k-points, the list's energies can be several meV off.", "Another structure of this formula, one built by analogy with a form of Rb₃CoO₂, in space group Pnma, lies 50 meV per atom below the crystal.", "Spins are opposed in all of the Ir–Ir pairs at 4.59 Å and in none at 5.94 Å. The spins form (001) layers 2.3 Å apart, two up and two down.", "This is the lowest state found from seven collinear starts. The list's distances and energies, per Ir, are from rougher runs with fewer k-points, on the structure relaxed from parallel spins. With the full k-points, and relaxed only where that promised a gain, this state lies 1.8 meV per Ir below parallel spins. Relaxing this order promised next to no gain, so its structure is the one to which the parallel start relaxed. The list leaves out further states, from −0.3 up."]}}